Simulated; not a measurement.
{"formula": "UI3Cl", "space_group": "C2/m", "property": "electric field gradients and quadrupole couplings", "method": {"name": "r²SCAN+rVV10", "program": "dft", "known_error": "In our tests on 74 crystals, none a known magnet or with a U, 83 quadrupole couplings lay typically 10% from the measured ones, but small ones can be far off, and in four salts with nearly degenerate d orbitals Fe's Mössbauer splittings were mostly 1.6 to 3 times too large."}, "notes": ["The gradients are for atoms at rest. Vzz is the tensor's principal value of largest size. A coupling is the size of eQVzz/h, for the isotope's tabulated quadrupole moment Q (Stone, IAEA, INDC(NDS)-0833, 2021). A site's number counts its element's sites in the structure's order.", "Spin–orbit coupling is left out, which can move the gradients at and beside U and I. In our tests it moved some heavy elements' by next to nothing, and Bi's in Bi₂Se₃ by over half.", "The gradients are those of the magnetic state, whose order, uneven filling of the orbitals or slight distortion can give a site a gradient or an asymmetry that the structure's symmetry forbids. Where it makes a site's atoms differ, the largest is given. An NQR line leaves out the hyperfine field of that order, which would split it.", "The remaining notes are on the crystal's structure and ground state.", "A partly filled 5f shell has several states in r²SCAN, and a calculation can end in one that is up to 0.1 eV per atom above the lowest, with another gap and another ranking of the magnetic orders.", "The ground state's moments on uranium are the spins alone, without the orbital moments that spin–orbit coupling brings. The real moments on uranium, and their order, may be quite different, or they may vanish.", "r²SCAN puts the filled 5f levels of uranium too high and the empty ones too low, so the real gap may be much wider than r²SCAN's, as it was by 1.5 to 2 eV in our tests of three dioxides.", "With spin–orbit coupling a gap in r²SCAN+rVV10 is usually too narrow, so it needn't be nearer the real one than the gap without.", "r²SCAN+rVV10 can choose the wrong magnetic order, or give one to a crystal that really has none."], "caution": "Some of these results are doubtful; see the notes after them.", "structure": {"cell": {"a": 11.968, "b": 9.473, "c": 6.91, "beta": 101.8}, "sites": [["U", "4i", 0.1987, 0, 0.4331], ["I", "4i", 0.0751, 0, 0.7779], ["I", "8j", 0.1313, 0.3027, 0.2805], ["Cl", "4i", 0.3358, 0, 0.2067]], "relaxed_in": "r²SCAN+rVV10", "starting_structure": "a calculated one, made by putting other elements into a structure from the Materials Project or the Crystallography Open Database and relaxing it with the learned potential PET-OMat"}, "values": {"sites": {"U": {"Vzz_1e21_V_per_m2": null}, "I1": {"Vzz_1e21_V_per_m2": -19.2, "asymmetry": 0.71, "isotope": "127I", "quadrupole_coupling_size_MHz": 319, "highest_NQR_line_MHz": 88.6}, "I2": {"Vzz_1e21_V_per_m2": -18.5, "asymmetry": 0.87, "isotope": "127I", "quadrupole_coupling_size_MHz": 308, "highest_NQR_line_MHz": 83.2}, "Cl": {"Vzz_1e21_V_per_m2": 2.63, "asymmetry": 0.08, "Vzz_axis": "towards a neighbouring U", "isotope": "35Cl", "quadrupole_coupling_size_MHz": 5.19, "highest_NQR_line_MHz": 2.6}}}, "ground_state": {"method": "r²SCAN+rVV10", "program": "dft", "energy_above_hull_meV_per_atom": 10, "magnetic_order": "ferromagnetic", "kind_of_order_is_decided_in_this_method": false}, "notes_on_the_results": {"notes": ["In 10²¹ V/m², Vzz comes out as −15.2 (asymmetry 0.14) at U. That isn't given as a value, since the f shell may be partly filled, and this calculation can't be relied on for which of its orbitals are filled.", "By Löwdin's projections, Cl's p orbital along the axis of Vzz holds 1.70 electrons, and the two across it 1.78 each on average. These counts move charge from anions to cations, so they compare only between sites with like neighbours, and to about 0.03 electron. In our tests an imbalance of under 0.2 electron followed the gradient poorly.", "Where the asymmetry is near 1, Vzz's sign and axis say little.", "The remaining notes are on the crystal's structure and ground state.", "The magnetic order is undecided, since the lowest states are too close to rank with confidence.", "The magnetic order is in doubt, since the runs that ranked the orders may have filled the orbitals differently."]}, "run_times": {"this_property": ["r²SCAN+rVV10 single point with electric field gradients (10 atoms, 120 k-points, spin-polarised): 8.8 min on 16 vCPUs (Intel Xeon).", "r²SCAN+rVV10 single point (10 atoms, 120 k-points, spin-polarised): 7.0 min on 16 vCPUs (Intel Xeon).", "Together these used 4.2 vCPU-hours."]}}